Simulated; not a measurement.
{"formula": "TiTa5Fe6", "space_group": "Immm", "property": "electric field gradients and quadrupole couplings", "method": {"name": "r²SCAN", "program": "dft", "known_error": "In our tests on 74 crystals, none a known magnet or with a U, 83 quadrupole couplings lay typically 10% from the measured ones, but small ones can be far off, and in four salts with nearly degenerate d orbitals Fe's Mössbauer splittings were mostly 1.6 to 3 times too large."}, "notes": ["The gradients are for atoms at rest. Vzz is the tensor's principal value of largest size. A coupling is the size of eQVzz/h, for the isotope's tabulated quadrupole moment Q (Stone, IAEA, INDC(NDS)-0833, 2021). A site's number counts its element's sites in the structure's order.", "Spin–orbit coupling is left out, which can move the gradients at and beside Ta. In our tests it moved some heavy elements' by next to nothing, and Bi's in Bi₂Se₃ by over half.", "The gradients are those of the magnetic state, whose order, uneven filling of the orbitals or slight distortion can give a site a gradient or an asymmetry that the structure's symmetry forbids. Where it makes a site's atoms differ, the largest is given. An NQR line leaves out the hyperfine field of that order, which would split it.", "The remaining notes are on the crystal's structure and ground state.", "r²SCAN puts the magnetic metals Cr, Fe and Co too low in energy beside many of their compounds, so one that has been made can seem unstable, most of all where that element is among its competing phases.", "r²SCAN can give a metal moments that are too large, or that the real one lacks, and can choose the wrong order."], "caution": "Some of these results are doubtful; see the notes after them.", "values": {"sites": {"Ti": {"Vzz_1e21_V_per_m2": -0.12, "asymmetry": 0.73, "Vzz_axis": "along a", "isotope": "49Ti", "quadrupole_coupling_size_MHz": 0.708, "highest_NQR_line_MHz": 0.143}, "Ta1": {"Vzz_1e21_V_per_m2": 3.66, "asymmetry": 0.07, "isotope": "181Ta", "quadrupole_coupling_size_MHz": 280, "highest_NQR_line_MHz": 60.0}, "Ta2": {"Vzz_1e21_V_per_m2": 0.44, "asymmetry": 0.03, "isotope": "181Ta", "quadrupole_coupling_size_MHz": 33.9, "highest_NQR_line_MHz": 7.25}, "Ta3": {"Vzz_1e21_V_per_m2": -1.77, "asymmetry": 0.04, "isotope": "181Ta", "quadrupole_coupling_size_MHz": 136, "highest_NQR_line_MHz": 29.1}, "Fe1": {"Vzz_1e21_V_per_m2": -0.42, "asymmetry": 0.38}, "Fe2": {"Vzz_1e21_V_per_m2": 0.3, "asymmetry": 0.01}}}, "structure": {"cell": {"a": 4.311, "b": 6.097, "c": 12.937}, "sites": [["Ti", "2a", 0, 0, 0], ["Ta", "2d", 0.5, 0, 0.5], ["Ta", "4i", 0, 0, 0.3335], ["Ta", "4j", 0.5, 0, 0.1656], ["Fe", "4h", 0, 0.2512, 0.5], ["Fe", "8l", 0, 0.2493, 0.1662]], "relaxed_in": "r²SCAN", "starting_structure": "a calculated one from the Alexandria database"}, "ground_state": {"method": "r²SCAN", "program": "dft", "energy_above_hull_meV_per_atom": 42, "magnetic_order": "ferrimagnetic"}, "notes_on_the_results": {"notes": ["At Ti, a coarser mesh of k-points changes the gradient by 9%.", "At Ta1, Ta2, Ta3, Fe1 and Fe2, a coarser mesh of k-points may change the gradient by up to a quarter, or by 0.04 × 10²¹ V/m² where it is small."]}, "run_times": {"this_property": ["r²SCAN single point with electric field gradients, 2 runs (12 atoms, spin-polarised): 44 s (540 k-points) and 74 s (1,125 k-points) on 16 vCPUs (AMD EPYC)."]}}